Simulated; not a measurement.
{"formula": "Y5Sb4As", "space_group": "I4/mmm", "property": "Mössbauer parameters", "of": {"nucleus": "121Sb"}, "method": {"name": "r²SCAN+rVV10", "program": "dft", "known_error": "In our tests its isomer shifts missed 16 measured ones by 0.5 mm/s on average, and its quadrupole couplings missed 83 measured ones of various elements, three of them Sb's, by 10% in the median."}, "notes": ["The parameters are for atoms at rest. Velocities are for the γ ray of 37.13 keV. The coupling is eQVzz, for the ground level's tabulated quadrupole moment Q of −543 mb (Stone, IAEA, INDC(NDS)-0833, 2021). A site's number counts its element's sites in the structure's order.", "The isomer shift is against InSb, from the density at the nucleus by a straight line that is fitted to the measured shifts of 16 sites. In our tests that line put InSb itself at +0.47 mm/s, and not at zero. How well it ranks similar crystals hasn't been tested.", "Spin–orbit coupling is left out, which can move the gradients at and beside Sb. In our tests it moved some heavy elements' by next to nothing, and Bi's in Bi₂Se₃ by over half."], "structure": {"cell": {"a": 4.325, "c": 30.535}, "sites": [["Y", "2a", 0, 0, 0], ["Y", "4e", 0, 0, 0.2002], ["Y", "4e", 0, 0, 0.4049], ["Sb", "4e", 0, 0, 0.0993], ["Sb", "4e", 0, 0, 0.3018], ["As", "2b", 0, 0, 0.5]], "relaxed_in": "r²SCAN+rVV10", "starting_structure": "a calculated one from the Alexandria database"}, "values": {"sites": {"Sb1": {"isomer_shift_mm_per_s": 1.47, "quadrupole_coupling_mm_per_s": 0.35, "Vzz_1e21_V_per_m2": -0.79, "asymmetry": 0, "Vzz_axis": "along c (towards a neighbouring Y)"}, "Sb2": {"isomer_shift_mm_per_s": 1.44, "quadrupole_coupling_mm_per_s": -0.99, "Vzz_1e21_V_per_m2": 2.26, "asymmetry": 0, "Vzz_axis": "along c (towards a neighbouring Y)"}}, "mean_isomer_shift_mm_per_s": 1.45}, "ground_state": {"method": "r²SCAN+rVV10", "program": "dft", "energy_above_hull_meV_per_atom": 25, "magnetic_order": "none"}, "notes_on_the_results": {"notes": ["By Löwdin's projections, Sb1's valence shell holds 1.52 s and 4.00 p electrons, of which the p orbital along the axis of Vzz holds 1.34 electrons, and the two across it 1.33 each on average; Sb2's valence shell holds 1.53 s and 4.01 p electrons, of which the p orbital along the axis of Vzz holds 1.33 electrons, and the two across it 1.34 each on average. These counts move charge from anions to cations, so they compare only between sites with like neighbours, and to about 0.03 electron. In our tests an imbalance of under 0.2 electron followed the gradient poorly. In a few test crystals an s electron was worth about −19 mm/s of shift, and a p electron +1."]}, "run_times": {"this_property": ["r²SCAN+rVV10 single point with electric field gradients, 2 runs (10 atoms): 14 s (675 k-points) and 20 s (1,600 k-points) on 16 vCPUs (AMD EPYC).", "r²SCAN+rVV10 single point (10 atoms, 324 k-points): 35 s on 4 vCPUs (AMD EPYC).", "Together these used 11 vCPU-minutes."]}}